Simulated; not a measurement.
{"formula": "CuC4N2H4Cl2", "space_group": "C2/m", "property": "phonon spectrum", "method": {"name": "harmonic phonons by finite displacements in r²SCAN+rVV10", "program": "The DFT code for the forces and phonopy 4.13 for the interpolation, with our own scripts for the force constants and sums", "known_error": "In our tests of r²SCAN on magnetic insulators, mostly with a U, the highest optical frequency at Γ, without any longitudinal shift, was typically 1% from the measured one and at worst 35% (17 crystals), and the entropy, which lacks the spins' part, up to 22% too low (4)."}, "notes": ["The force constants are from frozen waves at 8 distinct wavevectors, on a superlattice that is at least 7 Å across.", "Its magnetic state has less symmetry than its space group, as has any distortion that comes with it, which can split modes, and where it makes two kinds of one named point, the softer is listed.", "The LO–TO splitting is from Born charges and ε∞ found by perturbation theory with PBEsol+U, on the crystal as relaxed in PBEsol+U, with a U of 7 eV on Cu, so the longitudinal modes and the highest frequency are less sure than the rest.", "The sums over the modes are given whether or not the crystal survives to each temperature, and leave out anharmonicity, thermal expansion and the spins' part.", "An instability between the calculated wavevectors could be missed, as could a weak one to a uniform strain.", "The Debye temperature is that of a Debye spectrum with the same mean frequency, and can lie far from the usual one, which rests on the sound waves.", "The dispersion's lines are in the reciprocal axes of the conventional cell, and run from Γ up to the wave that doubles the primitive cell. A point with * is interpolated, which is least sure for the lowest branches, and can make a real mode imaginary. At ζ = 0 the longitudinal modes have their shift for that direction. On a superlattice under 10 Å across, a low mode with * can be off by half or more, as one was in our test of HfVGe. The moments make some equivalent directions unlike. Each line is only one of those, and its indices don't say which.", "Wavevectors q are in the reciprocal axes of the conventional cell.", "The remaining notes are on the crystal's structure and ground state.", "r²SCAN binds monovalent Cu in halides too weakly against divalent Cu and the metal, by 0.3 to 0.5 eV for each Cu atom in our tests against measurement. So it makes the real CuCl, CuBr and CuI unstable, and halides with less Cu too stable.", "Without a U, the gap in r²SCAN+rVV10 of a compound with moments on an open d shell can be several times too narrow.", "r²SCAN+rVV10 can choose the wrong magnetic order, or give one to a crystal that really has none."], "caution": "Some of these results are doubtful; see the notes after them.", "values": {"has_imaginary_modes": false, "highest_frequency_cm-1": 3230, "optical_frequencies_at_gamma_cm-1": [95, 103, 139, 139, 161, 182, 195, 207, 231, 253, 294, 305, 374, 500, 672, 712, 764, 810, 905, 988, 989, 1060, 1074, 1116, 1134, 1222, 1266, 1338, 1433, 1502, 1553, 1625, 3218, 3219, 3225, 3229], "frequencies_at_zone_boundary_cm-1": {"q = (1, 0, 0)": [37, 38, 77, 82, 94, 131, 135, 157, 182, 192, 211, 234, 252, 301, 306, 386, 503, 672, 704, 760, 827, 891, 976, 996, 1057, 1078, 1104, 1136, 1253, 1266, 1346, 1427, 1498, 1552, 1629, 3218, 3220, 3226, 3229], "q = (1/2, 1/2, 0)": [40, 65, 92, 95, 109, 116, 122, 154, 175, 195, 228, 245, 261, 278, 310, 380, 492, 680, 711, 763, 816, 897, 983, 993, 1060, 1075, 1104, 1139, 1228, 1264, 1346, 1429, 1500, 1556, 1625, 3219, 3220, 3225, 3229], "q = (0, 0, 1/2)": [54, 98, 103, 111, 113, 142, 147, 157, 177, 202, 212, 241, 271, 301, 302, 382, 508, 672, 710, 766, 818, 908, 989, 989, 1058, 1075, 1108, 1134, 1222, 1261, 1338, 1430, 1501, 1553, 1623, 3219, 3219, 3225, 3229], "q = (1/2, 1/2, 1/2)": [64, 78, 94, 98, 114, 142, 157, 171, 189, 195, 221, 259, 272, 285, 302, 392, 495, 679, 707, 767, 819, 901, 987, 997, 1057, 1074, 1104, 1135, 1227, 1259, 1344, 1427, 1499, 1555, 1623, 3219, 3220, 3226, 3229], "q = (1, 0, 1/2)": [70, 91, 100, 112, 118, 126, 135, 154, 184, 213, 218, 241, 270, 299, 303, 392, 508, 671, 703, 763, 828, 901, 978, 996, 1054, 1078, 1104, 1135, 1230, 1261, 1347, 1427, 1496, 1551, 1625, 3218, 3220, 3226, 3229]}, "dispersion_cm-1": {"(ζ, 0, 0)": {"ζ = 0": [0, 0, 0, 103, 106, 139, 139, 161, 182, 200, 207, 231, 253, 305, 305, 374, 500, 673, 712, 764, 811, 905, 987, 989, 1060, 1074, 1117, 1134, 1222, 1267, 1338, 1444, 1502, 1553, 1625, 3218, 3219, 3226, 3229], "ζ = 1/2*": [23, 26, 52, 95, 99, 135, 137, 160, 182, 195, 210, 234, 253, 303, 305, 380, 501, 672, 709, 762, 818, 899, 980, 994, 1059, 1076, 1110, 1135, 1237, 1266, 1343, 1436, 1500, 1552, 1627, 3218, 3220, 3226, 3229], "ζ = 1": [37, 38, 77, 82, 94, 131, 135, 157, 182, 192, 211, 234, 252, 301, 306, 386, 503, 672, 704, 760, 827, 891, 976, 996, 1057, 1078, 1104, 1136, 1253, 1266, 1346, 1427, 1498, 1552, 1629, 3218, 3220, 3226, 3229]}, "(0, ζ, 0)": {"ζ = 0": [0, 0, 0, 95, 103, 139, 139, 161, 195, 195, 207, 231, 253, 294, 308, 374, 500, 673, 712, 764, 810, 905, 988, 989, 1060, 1075, 1116, 1138, 1222, 1266, 1338, 1433, 1503, 1553, 1625, 3219, 3219, 3225, 3229], "ζ = 1/2*": [41, 64, 86, 105, 107, 117, 117, 154, 176, 195, 228, 245, 262, 278, 310, 380, 492, 680, 711, 763, 817, 897, 983, 993, 1060, 1076, 1104, 1138, 1230, 1264, 1345, 1428, 1500, 1556, 1625, 3219, 3220, 3225, 3229], "ζ = 1": [37, 38, 77, 82, 94, 131, 135, 157, 182, 192, 211, 234, 252, 301, 306, 386, 503, 672, 704, 760, 827, 891, 976, 996, 1057, 1078, 1104, 1136, 1253, 1266, 1346, 1427, 1498, 1552, 1629, 3218, 3220, 3226, 3229]}, "(0, 0, ζ)": {"ζ = 0": [0, 0, 0, 103, 117, 139, 139, 164, 182, 201, 207, 231, 253, 305, 306, 374, 504, 673, 712, 764, 817, 905, 987, 989, 1060, 1074, 1117, 1134, 1222, 1266, 1338, 1433, 1502, 1553, 1625, 3218, 3219, 3226, 3229], "ζ = 1/4*": [32, 53, 75, 114, 126, 135, 147, 168, 173, 200, 211, 233, 262, 304, 304, 378, 506, 672, 711, 765, 818, 906, 988, 989, 1059, 1074, 1112, 1134, 1222, 1263, 1338, 1431, 1501, 1553, 1624, 3219, 3219, 3225, 3229], "ζ = 1/2": [54, 98, 103, 111, 113, 142, 147, 157, 177, 202, 212, 241, 271, 301, 302, 382, 508, 672, 710, 766, 818, 908, 989, 989, 1058, 1075, 1108, 1134, 1222, 1261, 1338, 1430, 1501, 1553, 1623, 3219, 3219, 3225, 3229]}}, "density_of_states": {"bin_width_cm-1": 200, "percent_of_modes": [25, 16, 3, 8, 10, 10, 8, 8, 3, 0, 0, 0, 0, 0, 0, 0, 10]}, "mean_frequency_cm-1": 936, "mean_frequency_by_element_cm-1": {"Cu": 175, "C": 862, "N": 749, "H": 1680, "Cl": 162}, "debye_temperature_of_the_mean_frequency_K": 1795, "widest_gap_cm-1": 1589, "branch_groups": [{"branches": 15, "range_cm-1": [0, 313], "kinetic_energy_percent": {"Cl": 40, "C": 24, "Cu": 20, "N": 12}}, {"branches": 1, "range_cm-1": [374, 393], "kinetic_energy_percent": {"C": 64, "H": 36}}, {"branches": 1, "range_cm-1": [492, 508], "kinetic_energy_percent": {"N": 70, "C": 18, "H": 11}}, {"branches": 1, "range_cm-1": [671, 680], "kinetic_energy_percent": {"N": 57, "C": 36}}, {"branches": 1, "range_cm-1": [703, 712], "kinetic_energy_percent": {"C": 86}}, {"branches": 1, "range_cm-1": [760, 767], "kinetic_energy_percent": {"C": 42, "N": 39, "H": 19}}, {"branches": 1, "range_cm-1": [810, 828], "kinetic_energy_percent": {"H": 83, "C": 13}}, {"branches": 1, "range_cm-1": [891, 908], "kinetic_energy_percent": {"H": 79, "C": 21}}, {"branches": 2, "range_cm-1": [976, 997], "kinetic_energy_percent": {"H": 68, "C": 31}}, {"branches": 1, "range_cm-1": [1054, 1060], "kinetic_energy_percent": {"C": 60, "N": 31}}, {"branches": 1, "range_cm-1": [1074, 1079], "kinetic_energy_percent": {"N": 54, "C": 33, "H": 13}}, {"branches": 1, "range_cm-1": [1103, 1117], "kinetic_energy_percent": {"H": 60, "C": 31}}, {"branches": 1, "range_cm-1": [1134, 1139], "kinetic_energy_percent": {"C": 50, "H": 47}}, {"branches": 2, "range_cm-1": [1221, 1267], "kinetic_energy_percent": {"H": 42, "C": 37, "N": 21}}, {"branches": 1, "range_cm-1": [1338, 1348], "kinetic_energy_percent": {"H": 82, "N": 14}}, {"branches": 1, "range_cm-1": [1426, 1445], "kinetic_energy_percent": {"H": 43, "C": 42, "N": 15}}, {"branches": 1, "range_cm-1": [1496, 1503], "kinetic_energy_percent": {"C": 45, "H": 44, "N": 12}}, {"branches": 1, "range_cm-1": [1551, 1556], "kinetic_energy_percent": {"C": 51, "N": 45}}, {"branches": 1, "range_cm-1": [1623, 1629], "kinetic_energy_percent": {"C": 78, "H": 12, "N": 10}}, {"branches": 4, "range_cm-1": [3218, 3230], "kinetic_energy_percent": {"H": 92}}], "zero_point_energy_meV_per_atom": 174.0, "vibrational_free_energy_meV_per_atom": {"50 K": 174, "100 K": 172, "200 K": 165, "298 K": 152, "600 K": 91, "1000 K": -31}, "vibrational_entropy_J_per_K_mol_atoms": {"50 K": 1.5, "100 K": 4.5, "200 K": 9.9, "298 K": 14.2, "600 K": 24.3, "1000 K": 34.0}, "isochoric_heat_capacity_J_per_K_mol_atoms": {"50 K": 2.8, "100 K": 6.1, "200 K": 9.5, "298 K": 11.9, "600 K": 17.2, "1000 K": 20.6}, "isochoric_specific_heat_at_298_K_J_per_g_K": 0.719, "mean_on_site_force_constant_N_per_m": {"Cu": 157, "C": 823, "N": 657, "H": 235, "Cl": 65}, "rms_displacement_along_one_axis_at_298_K_Å": {"Cu": 0.129, "C": 0.131, "N": 0.124, "H": 0.199, "Cl": 0.135}, "rms_displacement_along_one_axis_at_0_K_Å": {"Cu": 0.05, "C": 0.065, "N": 0.06, "H": 0.137, "Cl": 0.061}, "rms_displacement_by_axis_at_298_K_Å": {"Cu": {"a": 0.145, "b": 0.084, "c": 0.151}, "C": {"a": 0.129, "b": 0.096, "c": 0.159}, "N": {"a": 0.133, "b": 0.086, "c": 0.145}, "H": {"a": 0.162, "b": 0.157, "c": 0.256}, "Cl": {"a": 0.14, "b": 0.125, "c": 0.139}}}, "structure": {"cell": {"a": 11.844, "b": 6.785, "c": 3.653, "beta": 96.85}, "sites": [["Cu", "2a", 0, 0, 0], ["C", "8j", 0.0922, 0.3979, 0.9353], ["N", "4g", 0, 0.2964, 0], ["H", "8j", 0.1664, 0.316, 0.8782], ["Cl", "4i", 0.1523, 0, 0.4487]], "relaxed_in": "r²SCAN+rVV10", "starting_structure": "a measured one from the Crystallography Open Database"}, "ground_state": {"method": "r²SCAN+rVV10", "program": "dft", "energy_above_hull_meV_per_atom": 218, "magnetic_order": "antiferromagnetic"}, "notes_on_the_results": {"notes": ["The optical frequencies at Γ are without the shift of the longitudinal modes, which takes none above the highest.", "The zone's boundary is listed only where a wave doubles the cell. The softest mode there has 40% of its kinetic energy on Cu, 25% on Cl, 21% on C and 13% on N, and moves the atoms mostly along c. Cu moves furthest.", "The displacements are rough, since they rest on long waves that slide layers, chains or molecules past one another.", "The forces are those of its calculated antiferromagnetic order at 0 K."]}, "run_times": {"this_property": ["r²SCAN+rVV10 single point, 190 runs (spin-polarised): from 16 s (26 atoms, 120 k-points) to 59 s (52 atoms, 60 k-points) on 16 vCPUs, summing to 1.8 h.", "PBEsol+U single point, 2 runs (26 atoms, 36 k-points, spin-polarised): 15 to 17 s each on 4 vCPUs (Intel Xeon).", "PBEsol+U search for the lowest filling of the orbitals (26 atoms, 12 k-points, spin-polarised, light settings): 4 s on 4 vCPUs (AMD EPYC 9R05).", "PBEsol+U relaxation, 2 runs (26 atoms, 36 k-points, spin-polarised): 56 s (2 steps) and 78 s (13 steps) on 4 vCPUs (Intel Xeon).", "PBEsol+U relaxation (26 atoms, 144 k-points, spin-polarised, 2 steps): 14 s on 16 vCPUs (AMD EPYC).", "PBEsol+U single point with band energies, 2 runs (26 atoms, 144 k-points, spin-polarised): 13 s (bands at 30 k-points) and 24 s (bands at 156 k-points) on 16 vCPUs (AMD EPYC).", "PBEsol+U single point with band energies (26 atoms, 144 k-points, bands at 60 k-points, spin-polarised): 4 s on one H100 GPU.", "PBEsol+U DFPT permittivity and Born charges with their ground state (26 atoms, 80 k-points, 96-point k-mesh for the field's response in a reduced basis, spin-polarised): 2.3 min on 16 vCPUs (AMD EPYC).", "phonopy, phonon spectrum and thermal properties from given force constants (13 atoms): 7 s on 4 vCPUs (AMD EPYC).", "phonopy, phonon density of states from given force constants (13 atoms): 4 s on 4 vCPUs (AMD EPYC).", "phonopy, phonon dispersion from given force constants (13 atoms): 1 s on 4 vCPUs (AMD EPYC).", "Together these used 30 vCPU-hours and 4 s of an H100."]}}